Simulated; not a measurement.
{"fragment": "BBB", "formula": "B3", "face": "IrAl(110)", "about": "Part of a survey of atoms and small clusters of C, B, Si and P, some with N or O, which a precursor or co-reactant might leave in the thermal atomic layer deposition of IrAl on itself. The slab was cut from the crystal at rev-vdW-DF2's lattice (a = 3.006 Å), and is 6.5 Å thick, with its lowest 50% of atoms held and Al and Ir outermost. In rev-vdW-DF2 it had the lowest surface energy, by only 1 to 3%, of 8 endings of 5 low-index faces that aren't polar, each in its smallest cell, at chemical potentials midway between those of the film's equilibria with its two neighbouring solids. In rev-vdW-DF2's tests of this slab with Cl, CO and an adatom, a finer k-mesh than the energies' moved an energy of adsorption by up to 0.04 eV (2.2%), a wider cell (where the site was the same) by 0.02 eV (1.0%), and more held layers by 0.08 eV (4.1%), where the percentages are of those energies' mean size.", "method": "Plane-wave PAW DFT. rev-vdW-DF2 made the structures and vibrations, from starts that learned potentials proposed, and r²SCAN+rVV10, optB88-vdW and RPBE are single points on those structures. optB88-vdW is close kin to rev-vdW-DF2, so their agreement shows little, and RPBE has no dispersion, so it binds large fragments too weakly. A star marks what is adsorbed. Each fragment is alone in its cell on a clean face, where a film that grows is crowded and rough. Energies are electronic, with no zero-point energy unless they say so. The slab is Al32Ir32, with its lowest 32 atoms held, in a cell of 1.02 nm² by 22.5 Å, with a dipole correction. Its k-mesh is 2×2 shifted for structures and 3×3 for energies, which are extrapolated from a Gaussian smearing of 0.2 eV. Each energy had a search for lower electronic states. rev-vdW-DF2's also tested for a magnet, and the other methods have spin only where it found one. Free molecules and solids were relaxed in rev-vdW-DF2 too, in cells and meshes of their own, and each method has one cutoff for them and the slab. Atoms count as bonded within 1.22 times the sum of their covalent radii plus 0.1 Å, and hollows of different stacking aren't told apart. Wavenumbers are with the slab held still, so by the reduced mass the stretch of a bond to one of its atoms is too low, by up to about half where that atom is much the lighter.", "search": "The learned potential PET-MAD relaxed 112 starts, which were made by docking it at random sites. It then tried 64 changes to the lowest. Another learned potential relaxed 144 more starts. DFT relaxed 2 of the proposed structures.", "known_errors": ["Against 9 binding energies of H, O and small molecules on Ru, Rh and Ir, derived from measurements, the mean absolute error was 0.33 eV (29% of the mean size) in rev-vdW-DF2, 0.49 (43%) in r²SCAN+rVV10, 0.33 (29%) in optB88-vdW and 0.29 (25%) in RPBE. In rev-vdW-DF2, all of them were too strong. RPBE's error is mostly that of NH₃ and two alkanes, which it binds too weakly or not at all. In rev-vdW-DF2, 7 differences between them of over 0.2 eV (0.61 on average) were 25% off, and 100% had the right sign. So rev-vdW-DF2 missed our pass mark (0.2 eV and 25%, with differences under 50% off and 85% right in sign). Trends between faces are barely tested. No measured case had a halogen, a precursor or a large ligand, or was on Mo or a compound.", "No measured case had B, Si, P, a bare cluster or a C–C scission, and the error in an energy of formation grows with each atom.", "A random 75 early fragments were searched again, about three times as hard and from another seed. In rev-vdW-DF2 that found a state over 0.1 eV lower (3% of a mean formation energy) in 6 of them, by at most 0.8 eV. The larger ones among them had had about 50 to 65 starts on PET-MAD, where later ones have 112."], "first_starts_that_became_something_else_on_PET-MAD": {"cyclo[BBB]*": 4}, "formation_energy_eV": {"reaction": "3 BH3(g) → BBB* + 4.5 H2(g)", "rev-vdW-DF2": -2.42, "r²SCAN+rVV10": -2.58, "optB88-vdW": -2.01, "RPBE": -1.76, "range": "0.82 eV, 37% of their mean size (0.57 eV without RPBE)", "signs": "agree"}, "formation_energy_per_atom_eV": {"rev-vdW-DF2": -0.81, "r²SCAN+rVV10": -0.86, "optB88-vdW": -0.67, "RPBE": -0.59}, "in_rev-vdW-DF2": {"bonded": "B to 1 Al and 2 Ir; B to 2 Al and 1 Ir (×2)", "bonds_to_the_slab_Å": {"B1–Ir(s)": [2.0, 2.18], "B1–Al(s)": [2.31], "B2–Ir(s)": [2.22], "B2–Al(s)": [2.31, 2.51], "B3–Ir(s)": [1.96], "B3–Al(s)": [2.28, 2.29]}, "own_bonds_Å": {"B1–B2": 1.62, "B2–B3": 1.6}, "bader_charge_e": -0.64, "bader_charges_e": {"B1": -0.05, "B2": -0.2, "B3": -0.39}, "work_function_eV": {"clean": 5.22, "with_it": 5.18}, "d_band_centre_of_the_bonded_atoms_when_clean_eV": -1.69, "largest_move_of_a_slab_atom_Å": 0.25, "wavenumbers_cm-1": "269 318 380 417 466 532 582 882 1117", "poses_and_their_eV_above_it_on_the_structures_mesh": [["B to 1 Al and 2 Ir; B to 2 Al and 1 Ir (×2)", 0.0], ["B to 2 Al and 2 Ir (×2); B to 1 Ir", 0.12]], "structure_Å": "B1 0.00 0.00 1.26; B2 1.54 0.47 1.49; B3 2.96 -0.24 1.30; Al(s) 1.44 -1.19 -0.11; Ir(s) 0.55 1.56 -0.16; Ir(s) -1.16 -0.87 -0.13; Al(s) 3.19 1.63 0.00; Ir(s) 4.10 -0.96 -0.13"}, "run_times": ["a search for a fragment's poses with the learned potential PET-MAD (67 atoms): 261 s on 16 vCPUs (AMD EPYC).", "relaxations with a learned potential, and not DFT (67 atoms): 5 s on one shared H100.", "rev-vdW-DF2 relaxation of a slab, 3 runs (64 to 67 atoms): 18 to 85 s each on 16 vCPUs (AMD EPYC, Intel Xeon).", "rev-vdW-DF2 single point on a slab, with a search for lower electronic states, 3 runs (64 to 67 atoms): 18 to 173 s each on 16 vCPUs (AMD EPYC).", "r²SCAN+rVV10 single point on a slab, with a search for lower electronic states, 2 runs (64 to 67 atoms): 67 to 92 s each on 16 vCPUs (AMD EPYC).", "optB88-vdW single point on a slab, with a search for lower electronic states, 2 runs (64 to 67 atoms): 24 to 45 s each on 16 vCPUs (AMD EPYC, Intel Xeon).", "RPBE single point on a slab, with a search for lower electronic states, 2 runs (64 to 67 atoms): 18 to 43 s each on 16 vCPUs (AMD EPYC, Intel Xeon).", "rev-vdW-DF2 force constants of an adsorbate by finite differences in the DFT code (67 atoms): 159 s on 16 vCPUs (AMD EPYC)."]}